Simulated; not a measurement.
{"material": "amorphous SiO₂/largely crystalline HfO₂ with an oxide layer of 75% Ge and 25% Pa", "family": "dipole layers between amorphous silica and largely crystalline hafnia", "design": {"dopant": "Pa", "codopant": "Ge", "share": 75}, "added_cations_1e14_per_cm2": {"Ge": 5.44, "Pa": 1.81}, "method": "Learned potentials made this structure. NEP89 quenched the two films, and PET-MAD relaxed them, and then, with every mass set to 25 u, melted the middle of the stack at 5000 K, held it at 3200 K for 4.5 ps, cooled it to 1400 K in 9 ps and then to 100 K, and relaxed it. r²SCAN at 500 eV (PAW, Γ point, dipole correction) then relaxed it for up to 12 steps, towards 0.12 eV/Å. Atoms tagged 0 stayed where the potentials put them, and those tagged 2 moved as one body. The undoped stacks' and crystalline oxides' values were calculated beforehand in the DFT code, with the same PAW files. A threshold shift is the vacuum step of a blank, which is the same stack with a layer of HfO₂, less this stack's.", "check_against_measurements": "This method missed its check: for six elements, differences between mean shifts were 0.32 V off, where 0.25 was allowed and predicting no change gives 0.44. That supports a large change's direction, and not its size. The other quantities are unchecked. No measured shift was compared for Ge. No measured shift was compared for Pa.", "limits": "There is no silicon channel, gate metal or fixed charge, and the layer was put at the interface by hand. The potentials have no explicit long-range electrostatics. PET-MAD's energies favour large dipoles more than r²SCAN's do, so it probably exaggerates differences between layers. The slab's free faces can set its gap. The melt's height is fixed by an assumed volume for each oxide, which the added thickness mostly repeats.", "note": "This is one small glass. Its step scatters from glass to glass by 0.6 to 1.2 V, depending on the layer, so only the mean of many is a prediction. A state's shares are as the DFT code divides it among the atoms, and another division would give other shares.", "zero_of_the_shifts": "The blank only adds HfO₂ to HfO₂, which should shift nothing, yet its vacuum step lies 0.26 ± 0.05 V from that of the stack with no layer, for an unknown cause. So the zero of these shifts is unsure by about that much, and those from the blank were mostly more negative than the measured ones. This layer's mean shift is negative from the blank and positive from the stack with no layer, so the calculation doesn't show which way it moves a threshold.", "threshold_shift_of_all_cells_V": {"mean": -0.126, "standard_error": 0.066, "cells": 125, "mean_from_the_stack_with_no_layer": 0.135}, "r2SCAN": {"vacuum_step_hafnia_less_silica_eV": -0.701, "slab_gap_eV": 2.847, "highest_filled_state_shares": {"O": 0.95, "Si": 0.0, "Hf": 0.05, "Ge": 0.0, "Pa": 0.0}, "lowest_empty_state_shares": {"O": 0.11, "Si": 0.0, "Hf": 0.0, "Ge": 0.0, "Pa": 0.89}, "threshold_shift_V": -1.298, "largest_force_left_eV_per_angstrom": 0.086, "dopants": {"Ge": {"effective_coordination_number": 4.24, "oxygen_bond_angstrom": 1.778, "share_of_its_oxygens_on_Si": 0.26, "share_of_its_oxygens_on_Hf": 0.61}, "Pa": {"effective_coordination_number": 4.37, "oxygen_bond_angstrom": 2.096, "share_of_its_oxygens_on_Si": 0.33, "share_of_its_oxygens_on_Hf": 0.67}}, "Si_O_Si_bridges": 43, "oxygens_on_one_Si": 10, "O_O_bonds": 0}, "HSE06_on_that_structure": {"vacuum_step_hafnia_less_silica_eV": -0.743, "slab_gap_eV": 4.352}, "structure_from_the_learned_potentials": {"cell_angstrom": [10.5, 10.5, 29.0], "elements": "O O O O Si O O Si O O O Si O O Si O O Si O O O O O O O O O O Si O Si O Si O O Si O Si O O O O Si O Si O O Si O O Si Si Si O O Si O O O O O Si Si O Si Si O Si Si Si O O O O O O O O O O O Hf Hf O Hf Hf O O O O O O O O O O O O O Hf O Hf O Hf O O O Hf O O O O Hf O O O O O Hf O Hf O Hf Hf Hf Hf Hf Hf Hf Hf O O O Hf Hf O O Hf O O O Hf O Hf O O O Ge O O O O O Ge O Ge O O O Pa Ge O O O Ge O Pa Ge O", "tags": "1011110101001111001100110100100110001000100101010101011100000001010010011121111122212121112221212222221212111222111122121121111121221222222211121111111111111111111111111", "positions_angstrom": [[1.278, 1.917, 9.956], [8.316, 8.392, 5.49], [5.119, 3.414, 11.68], [0.643, 10.426, 12.213], [1.481, 2.618, 11.381], [0.011, 3.05, 11.892], [6.318, 6.711, 5.312], [6.424, 3.932, 12.575], [1.421, 1.264, 5.566], [4.312, 2.076, 9.659], [6.534, 1.057, 5.991], [5.37, 5.598, 6.004], [4.11, 9.885, 10.272], [4.32, 4.852, 9.464], [7.766, 0.044, 10.928], [8.879, 1.219, 10.792], [9.181, 1.003, 5.632], [1.27, 0.757, 8.863], [7.672, 10.24, 12.512], [7.828, 3.358, 12.002], [0.269, 9.429, 5.767], [5.67, 9.144, 5.799], [6.37, 0.657, 10.384], [3.476, 7.413, 9.294], [2.613, 5.385, 7.607], [7.593, 7.639, 11.952], [7.86, 4.992, 8.168], [8.038, 2.604, 7.349], [4.128, 3.537, 10.375], [3.978, 0.631, 5.767], [2.709, 4.539, 6.223], [9.198, 6.04, 10.234], [3.791, 8.328, 10.63], [3.137, 3.019, 6.52], [5.168, 0.045, 8.064], [8.206, 8.943, 8.391], [1.141, 9.865, 9.697], [0.126, 0.5, 6.149], [1.202, 4.577, 5.63], [2.591, 0.856, 7.936], [2.214, 1.854, 12.668], [9.595, 8.329, 7.812], [6.825, 8.054, 6.073], [5.002, 7.624, 11.42], [2.78, 1.459, 6.435], [2.65, 3.717, 11.097], [8.992, 4.563, 5.828], [6.145, 7.129, 12.489], [10.44, 6.802, 5.838], [5.971, 3.431, 14.046], [10.389, 5.257, 6.311], [1.026, 9.22, 11.197], [3.793, 6.082, 8.447], [10.355, 8.151, 11.332], [9.279, 3.512, 9.718], [8.105, 10.271, 14.085], [3.939, 5.173, 5.335], [8.042, 10.459, 7.825], [7.034, 8.044, 7.702], [0.086, 0.824, 7.762], [4.993, 6.322, 7.404], [9.786, 8.22, 6.197], [7.77, 4.099, 6.818], [8.139, 9.24, 9.984], [9.235, 4.966, 9.038], [4.973, 0.565, 9.579], [6.305, 4.276, 6.16], [5.329, 0.082, 6.441], [9.079, 2.786, 11.129], [7.97, 1.132, 6.714], [10.423, 5.112, 7.946], [2.428, 8.449, 11.503], [7.308, 3.928, 18.712], [0.611, 4.948, 15.28], [5.804, 7.094, 23.634], [8.19, 1.392, 14.55], [4.561, 3.664, 19.985], [7.337, 1.163, 17.436], [6.85, 7.413, 16.877], [1.754, 10.19, 14.9], [8.566, 1.843, 21.872], [1.846, 8.84, 23.26], [4.432, 0.091, 22.161], [4.715, 1.994, 17.618], [9.68, 3.593, 22.161], [5.993, 5.114, 19.598], [5.844, 5.338, 21.678], [4.307, 8.318, 18.162], [7.143, 6.802, 19.474], [1.194, 7.444, 14.935], [8.246, 7.089, 23.686], [2.994, 0.091, 23.685], [3.317, 5.341, 21.873], [9.89, 8.852, 17.914], [0.553, 7.093, 23.632], [9.978, 7.194, 19.945], [5.804, 3.59, 23.636], [0.596, 8.839, 21.675], [2.994, 3.59, 23.688], [1.846, 5.34, 23.26], [8.245, 0.09, 23.684], [7.098, 8.84, 23.262], [4.652, 6.909, 20.113], [1.846, 1.838, 23.26], [1.866, 3.76, 19.494], [0.594, 5.341, 21.674], [7.517, 9.248, 18.765], [0.849, 8.903, 19.511], [2.29, 1.765, 18.057], [3.317, 1.842, 21.872], [8.568, 8.84, 21.871], [8.566, 5.342, 21.87], [2.457, 5.825, 15.67], [2.06, 7.215, 19.718], [9.944, 0.041, 19.994], [9.886, 3.844, 20.025], [8.245, 3.592, 23.688], [5.844, 1.833, 21.678], [3.491, 3.525, 18.216], [0.594, 1.832, 21.676], [0.95, 1.884, 19.608], [2.118, 5.805, 17.768], [7.097, 1.839, 23.262], [0.402, 9.086, 15.961], [3.444, 0.033, 18.19], [8.86, 0.161, 18.275], [8.481, 7.276, 18.002], [0.653, 5.493, 19.515], [4.431, 3.592, 22.164], [5.471, 8.257, 15.81], [2.994, 7.09, 23.686], [5.845, 8.838, 21.678], [0.374, 2.082, 14.473], [9.682, 0.092, 22.159], [7.097, 5.34, 23.262], [3.317, 8.841, 21.871], [0.554, 3.593, 23.63], [4.432, 7.093, 22.161], [5.804, 0.092, 23.634], [0.553, 0.091, 23.632], [9.935, 0.467, 16.535], [5.825, 8.624, 19.586], [9.749, 2.058, 18.487], [9.682, 7.091, 22.159], [4.704, 10.32, 19.794], [8.922, 3.328, 16.436], [1.995, 0.057, 19.841], [8.971, 3.699, 18.276], [9.617, 5.402, 18.076], [6.811, 9.903, 15.02], [5.8, 7.656, 13.939], [4.583, 5.416, 18.124], [1.813, 9.286, 17.598], [9.54, 1.939, 15.603], [6.327, 5.517, 12.436], [1.171, 0.714, 13.678], [9.5, 9.549, 14.396], [9.422, 7.3, 16.022], [4.221, 1.506, 14.645], [5.946, 1.355, 16.008], [3.472, 6.809, 18.62], [3.304, 3.913, 16.075], [9.566, 6.103, 13.18], [4.767, 10.109, 16.568], [10.24, 6.348, 14.791], [3.853, 7.152, 15.874], [3.675, 3.323, 13.988], [9.166, 6.975, 11.716], [3.158, 5.192, 13.77]]}, "structure_after_r2SCAN": {"cell_angstrom": [10.5, 10.5, 29.0], "elements": "O O O O Si O O Si O O O Si O O Si O O Si O O O O O O O O O O Si O Si O Si O O Si O Si O O O O Si O Si O O Si O O Si Si Si O O Si O O O O O Si Si O Si Si O Si Si Si O O O O O O O O O O O Hf Hf O Hf Hf O O O O O O O O O O O O O Hf O Hf O Hf O O O Hf O O O O Hf O O O O O Hf O Hf O Hf Hf Hf Hf Hf Hf Hf Hf O O O Hf Hf O O Hf O O O Hf O Hf O O O Ge O O O O O Ge O Ge O O O Pa Ge O O O Ge O Pa Ge O", "tags": "1011110101001111001100110100100110001000100101010101011100000001010010011121111122212121112221212222221212111222111122121121111121221222222211121111111111111111111111111", "positions_angstrom": [[1.293, 1.928, 9.93], [8.316, 8.392, 5.49], [5.192, 3.406, 11.618], [0.656, 10.383, 12.116], [1.537, 2.593, 11.358], [0.075, 3.027, 11.879], [6.318, 6.711, 5.312], [6.521, 3.938, 12.482], [1.421, 1.264, 5.566], [4.335, 2.083, 9.622], [6.534, 1.057, 5.991], [5.37, 5.598, 6.004], [4.157, 9.909, 10.284], [4.339, 4.859, 9.451], [7.804, 0.058, 10.876], [8.956, 1.193, 10.735], [9.181, 1.003, 5.632], [1.27, 0.757, 8.863], [7.675, 10.232, 12.44], [7.904, 3.308, 11.95], [0.269, 9.429, 5.767], [5.67, 9.144, 5.799], [6.424, 0.705, 10.33], [3.49, 7.428, 9.272], [2.613, 5.385, 7.607], [7.689, 7.679, 12.013], [7.86, 4.992, 8.168], [8.038, 2.604, 7.349], [4.167, 3.536, 10.342], [3.978, 0.631, 5.767], [2.709, 4.539, 6.223], [9.134, 6.062, 10.189], [3.85, 8.341, 10.599], [3.137, 3.019, 6.52], [5.168, 0.045, 8.064], [8.206, 8.943, 8.391], [1.193, 9.84, 9.647], [0.126, 0.5, 6.149], [1.202, 4.577, 5.63], [2.591, 0.856, 7.936], [2.298, 1.758, 12.574], [9.595, 8.329, 7.812], [6.825, 8.054, 6.073], [5.106, 7.636, 11.317], [2.78, 1.459, 6.435], [2.704, 3.693, 11.084], [8.992, 4.563, 5.828], [6.219, 7.102, 12.395], [10.44, 6.802, 5.838], [6.081, 3.467, 13.962], [10.389, 5.257, 6.311], [1.083, 9.17, 11.131], [3.793, 6.082, 8.447], [10.441, 8.073, 11.231], [9.344, 3.514, 9.7], [8.2, 10.138, 13.975], [3.939, 5.173, 5.335], [8.042, 10.459, 7.825], [7.034, 8.044, 7.702], [0.086, 0.824, 7.762], [4.993, 6.322, 7.404], [9.786, 8.22, 6.197], [7.77, 4.099, 6.818], [8.149, 9.225, 9.978], [9.235, 4.966, 9.038], [5.006, 0.581, 9.569], [6.305, 4.276, 6.16], [5.329, 0.082, 6.441], [9.16, 2.756, 11.093], [7.97, 1.132, 6.714], [10.423, 5.112, 7.946], [2.495, 8.44, 11.486], [7.452, 3.784, 18.558], [0.692, 4.797, 15.125], [5.951, 6.933, 23.415], [8.28, 1.256, 14.452], [4.694, 3.516, 19.759], [7.449, 1.011, 17.291], [6.952, 7.269, 16.732], [1.872, 10.057, 14.747], [8.714, 1.682, 21.652], [1.994, 8.679, 23.041], [4.58, -0.07, 21.942], [4.854, 1.888, 17.402], [9.827, 3.432, 21.942], [6.12, 4.97, 19.391], [5.992, 5.176, 21.459], [4.478, 8.172, 17.926], [7.274, 6.648, 19.296], [1.271, 7.297, 14.757], [8.393, 6.928, 23.467], [3.141, -0.07, 23.466], [3.464, 5.18, 21.653], [10.019, 8.716, 17.724], [0.7, 6.932, 23.413], [10.127, 7.045, 19.732], [5.951, 3.429, 23.416], [0.743, 8.678, 21.456], [3.141, 3.429, 23.469], [1.993, 5.179, 23.041], [8.392, -0.071, 23.465], [7.246, 8.678, 23.042], [4.774, 6.755, 19.884], [1.994, 1.677, 23.041], [2.003, 3.594, 19.316], [0.742, 5.18, 21.455], [7.669, 9.084, 18.602], [0.987, 8.749, 19.306], [2.416, 1.628, 17.836], [3.464, 1.681, 21.652], [8.716, 8.679, 21.652], [8.713, 5.181, 21.651], [2.541, 5.688, 15.48], [2.21, 7.083, 19.469], [10.091, -0.098, 19.788], [10.03, 3.681, 19.81], [8.392, 3.431, 23.469], [5.992, 1.672, 21.459], [3.602, 3.397, 18.019], [0.741, 1.671, 21.457], [1.081, 1.731, 19.403], [2.262, 5.586, 17.592], [7.244, 1.678, 23.043], [0.507, 8.94, 15.793], [3.554, -0.096, 18.001], [8.978, 0.014, 18.104], [8.611, 7.136, 17.838], [0.808, 5.339, 19.31], [4.578, 3.431, 21.945], [5.534, 8.124, 15.726], [3.141, 6.929, 23.466], [5.992, 8.677, 21.459], [0.466, 1.968, 14.362], [9.83, -0.07, 21.94], [7.244, 5.179, 23.043], [3.464, 8.68, 21.652], [0.701, 3.432, 23.411], [4.579, 6.932, 21.942], [5.951, -0.069, 23.415], [0.7, -0.07, 23.413], [10.028, 0.31, 16.349], [5.968, 8.463, 19.386], [9.898, 1.913, 18.257], [9.83, 6.93, 21.94], [4.841, 10.157, 19.574], [8.993, 3.215, 16.271], [2.138, -0.089, 19.63], [9.108, 3.56, 18.104], [9.762, 5.256, 17.888], [6.935, 9.74, 14.935], [5.793, 7.514, 13.853], [4.742, 5.264, 17.888], [1.948, 9.134, 17.396], [9.636, 1.82, 15.481], [6.458, 5.505, 12.223], [1.258, 0.611, 13.572], [9.591, 9.393, 14.218], [9.504, 7.159, 15.863], [4.418, 1.412, 14.442], [6.09, 1.212, 15.848], [3.624, 6.658, 18.377], [3.39, 3.784, 15.883], [9.644, 5.974, 13.047], [4.864, 10.018, 16.371], [10.317, 6.194, 14.654], [3.896, 7.032, 15.753], [3.82, 3.209, 13.842], [9.217, 6.961, 11.677], [3.261, 5.058, 13.621]]}, "run_times": ["melt and quench of 2 cells with the learned potential PET-MAD, 64 runs (169 atoms): 3,075 to 6,263 s each on 4 vCPUs (AMD EPYC, Intel Xeon).", "r²SCAN relaxation, 128 runs (169 atoms): 196 to 2,552 s each on 16 vCPUs (AMD EPYC, Intel Xeon).", "HSE06 single point, 4 runs (169 atoms): 433 to 587 s each on 16 vCPUs (AMD EPYC)."]}